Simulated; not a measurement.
{"formula": "MgAg14Sb", "space_group": "Amm2", "property": "Mössbauer parameters", "of": {"nucleus": "121Sb"}, "method": {"name": "r²SCAN", "program": "dft", "known_error": "In our tests its isomer shifts missed 16 measured ones by 0.5 mm/s on average, and its quadrupole couplings missed 83 measured ones of various elements, three of them Sb's, by 10% in the median."}, "notes": ["The parameters are for atoms at rest. Velocities are for the γ ray of 37.13 keV. The coupling is eQVzz, for the ground level's tabulated quadrupole moment Q of −543 mb (Stone, IAEA, INDC(NDS)-0833, 2021).", "The isomer shift is against InSb, from the density at the nucleus by a straight line that is fitted to the measured shifts of 16 sites. In our tests that line put InSb itself at +0.47 mm/s, and not at zero. How well it ranks similar crystals hasn't been tested.", "Spin–orbit coupling is left out, which can move the gradients at and beside Sb. In our tests it moved some heavy elements' by next to nothing, and Bi's in Bi₂Se₃ by over half."], "structure": {"cell": {"a": 9.571, "b": 5.878, "c": 10.169}, "sites": [["Mg", "2a", 0, 0, 0], ["Ag", "2b", 0.5, 0, 0.1663], ["Ag", "2b", 0.5, 0, 0.6659], ["Ag", "4c", 0.2523, 0, 0.8325], ["Ag", "4c", 0.255, 0, 0.33], ["Ag", "4d", 0, 0.2502, 0.2507], ["Ag", "4e", 0.5, 0.2501, 0.4152], ["Ag", "8f", 0.256, 0.2457, 0.0833], ["Sb", "2a", 0, 0, 0.5019]], "relaxed_in": "r²SCAN", "starting_structure": "a calculated one from the Alexandria database"}, "values": {"sites": {"Sb": {"isomer_shift_mm_per_s": -1.29, "quadrupole_coupling_mm_per_s": 4.62, "Vzz_1e21_V_per_m2": -10.5, "asymmetry": 0.32, "Vzz_axis": "along b (towards a neighbouring Mg)"}}}, "ground_state": {"method": "r²SCAN", "program": "dft", "energy_above_hull_meV_per_atom": 46, "magnetic_order": "none"}, "notes_on_the_results": {"notes": ["By Löwdin's projections, Sb's valence shell holds 1.84 s and 4.05 p electrons, of which the p orbital along the axis of Vzz holds 1.44 electrons, and the two across it 1.31 each on average. These counts move charge from anions to cations, so they compare only between sites with like neighbours, and to about 0.03 electron. In our tests an imbalance of under 0.2 electron followed the gradient poorly. In a few test crystals an s electron was worth about −19 mm/s of shift, and a p electron +1."]}, "run_times": {"this_property": ["r²SCAN single point with electric field gradients, 2 runs (16 atoms): 37 s (336 k-points) and 53 s (640 k-points) on 16 vCPUs (Intel Xeon).", "r²SCAN single point (16 atoms, 864 k-points): 1.9 min on 16 vCPUs (Intel Xeon).", "Together these used 54 vCPU-minutes."]}}